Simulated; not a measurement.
{"formula": "TaFe4Sn", "space_group": "F-43m", "property": "Bader charges", "method": {"name": "r²SCAN, with Bader's analysis of the density", "program": "our DFT code", "known_error": "In our tests on over 100 crystals, our DFT code's and VASP's mean charges of an element differed by 0.01 e in the median, and by about 0.3 e at most, in perchlorates, where our DFT code's match a calculation with all the electrons."}, "notes": ["A Bader charge is not an oxidation state: in a salt it's usually smaller, and in an alloy it also counts how the atoms share the space.", "Our own script averages the atoms' charges, and gives any maximum of the density on a bond between two like atoms of a non-metal or metalloid to those atoms.", "Electrons between the atoms, as in an electride, count as an atom's unless the density has a maximum there.", "The values leave out spin–orbit coupling.", "The remaining notes are on the crystal's structure and ground state.", "r²SCAN puts the magnetic metals Cr, Fe and Co too low in energy beside many of their compounds, so one that has been made can seem unstable, most of all where that element is among its competing phases. r²SCAN puts grey tin, the reference for Sn, about 0.1 eV per atom too far below white tin, the metal (against the real difference in Mehl et al., arXiv:2010.07168). So a metal's formation energy can be about 0.1 eV too high for each Sn atom, as our fit to measured intermetallics also finds, with a wide scatter. That changes its energy above the hull only where elemental Sn is a competing phase.", "The magnetic orders were compared without spin–orbit coupling, which is strong on Ta, and can change which is lowest.", "r²SCAN can give a metal moments that are too large, or that the real one lacks, and can choose the wrong order."], "values": {"mean_charges_e": {"Ta": 0.89, "Fe": -0.2, "Sn": -0.08}, "mean_basin_volumes_Å3": {"Ta": 15.7, "Fe": 12.4, "Sn": 18.5}}, "structure": {"cell": {"a": 6.946}, "sites": [["Ta", "4a", 0, 0, 0], ["Fe", "16e", 0.6253, 0.6253, 0.6253], ["Sn", "4c", 0.25, 0.25, 0.25]], "relaxed_in": "r²SCAN", "starting_structure": "a calculated one from the Alexandria database"}, "ground_state": {"method": "r²SCAN", "program": "our DFT code", "energy_above_hull_meV_per_atom": 21, "magnetic_order": "ferrimagnetic"}, "run_times": {"this_property": ["Our DFT code, r²SCAN single point with Bader charges (6 atoms, 1,024 k-points, spin-polarised): 44 s on 4 vCPUs (AMD EPYC)."]}}